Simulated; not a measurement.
{"formula": "BaIn2Bi2", "space_group": "P6_3/mmc", "property": "optical response and colour of a metal", "method": {"name": "r²SCAN+rVV10", "program": "dft", "known_error": "In our tests on 21 metals, its reflectance near 633 nm missed the measured one by 4 percentage points in the median, but by 19 to 28 in copper, TiN and AuAl₂, and in an earlier test by 38 in VN."}, "notes": ["The spectrum is that of independent particles, without local fields or spin–orbit coupling. The free electrons' damping isn't calculated, but taken as 0.1 eV. The transitions between bands are smeared by 0.1 eV, and their lifetimes, which would smooth peaks and dips, are left out.", "A reflectance is a flat surface's at normal incidence, and the colour is that of its mirror reflection in daylight. They and ε are means over polarisations. The film is free-standing and has that mean ε, and the sunlight is AM1.5G. The sphere is far smaller than the wavelength, and a value for a range is a mean over photon energy. The dip is the lowest clear local minimum from 390 to 750 nm, and its place is only rough.", "The remaining notes are on the crystal's structure and ground state.", "The ground state's two gaps alone don't show whether spin–orbit coupling has inverted the bands."], "caution": "Some of these results are doubtful; see the notes after them.", "values": {"unscreened_plasma_energy_of_free_electrons_eV": null, "polarisation_of_plasmon_and_onset": "none, as they are those of the mean ε", "lowest_plasmon_eV": null, "interband_onset_eV": null, "reflectance_percent": {"450 nm": 54, "550 nm": 50, "633 nm": 47, "650 nm": 46}, "permittivity_at_633_nm": {"ε1": 19, "ε2": 16}, "dip_in_reflectance": {"wavelength_nm": 400, "reflectance_percent": 50}, "interband_ε2": {"0.5 eV": 4.4, "0.75 eV": 4.1, "1 eV": 5.6, "1.25 eV": 6.8, "1.5 eV": 9.0, "2 eV": 16, "3 eV": 17, "5 eV": 6.5}, "colour_CIELAB": {"L*": 76, "a*": -1, "b*": -3, "C*": 4}, "sunlight_absorbed_by_an_opaque_piece_percent": 54, "daylight_through_a_10_nm_film_percent": 20, "width_of_hyperbolic_range_eV": 0.0, "absorption_of_a_small_sphere_in_water_um2_per_um3": {"400 to 700 nm": 9.5, "700 to 1350 nm": 2.0}, "mean_interband_ε2_from_800_to_2500_nm": 5.9}, "structure": {"cell": {"a": 4.725, "c": 19.336}, "sites": [["Ba", "2a", 0, 0, 0], ["In", "4f", "1/3", "2/3", 0.1777], ["Bi", "4f", "1/3", "2/3", 0.6162]], "relaxed_in": "r²SCAN+rVV10", "starting_structure": "a calculated one, made by putting other elements into a structure from the Materials Project or the Crystallography Open Database and relaxing it with the learned potential PET-OMat"}, "ground_state": {"method": "r²SCAN+rVV10", "program": "dft", "energy_above_hull_meV_per_atom": 14, "magnetic_order": "none"}, "notes_on_the_results": {"notes": ["In this method it is a semimetal, whose few free carriers depend on how the Fermi level is smeared. Their plasma energy comes out about 0.3 eV, which is too rough to count as a value, and the plasmon gets none either.", "Up to 8 eV, the mean ε₂ of the transitions between bands has a local peak of 25 at 2.6 eV. It is already over 1 at 0.3 eV, the lowest energy that is looked at, so no onset is given.", "At 633 nm, depending on the polarisation, it reflects 46% across c and 48% along c, a contrast of 2 points.", "The absorption of a small sphere of it in water has no strong, clear peak between 0.5 and 5 eV, but rises to 83 μm² per μm³ by 5 eV. The sphere's plasmon needs ε₁ near −3.5 and a small ε₂.", "From 2.76 eV to 3.54 eV, ε₁ is negative for one polarisation and positive for another. But to count as hyperbolic it has to be larger in size than ε₂ in both, and no such range is 0.05 eV wide. Within that stretch it comes nearest at 2.92 eV, where ε is −3.4 + 21i across c and 3.8 + 12i along c.", "The remaining notes are on the crystal's structure and ground state.", "The crystal lies 14 meV per atom above another structure of this formula, one built by analogy with a form of BaIn₂P₂, in space group P2_1/m.", "The ground state's bands, in r²SCAN+rVV10, touch or overlap only slightly, and that functional can close a real gap."]}, "run_times": {"this_property": ["r²SCAN+rVV10 single point with independent-particle optics (10 atoms, 128 k-points, 109 empty bands, k·p interpolation between the k-points): 79 min on 4 vCPUs (Intel Xeon)."]}}